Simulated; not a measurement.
{"formula": "Rb2NpS3", "space_group": "C2/m", "property": "refractive index and optical absorption", "method": {"name": "r²SCAN+rVV10 by independent particles, moved to HSE06's gap, without excitons, local fields, phonons or spin–orbit coupling", "program": "dft", "known_error": "We have no test on magnets, and in our tests on 54 other crystals with direct gaps over 1.2 eV, it missed the refractive index measured below the gap by 3% on average."}, "notes": ["Spin–orbit coupling, which is left out, splits a partly filled f shell, and may change the gap and this spectrum markedly.", "The onsets share the error of HSE06's gap. We have no test on such magnets, and in our tests on four magnetic dioxides of actinides HSE06 missed the measured gap by 0.3 eV on average.", "The remaining notes are on the crystal's structure and ground state.", "A partly filled 5f shell has several states in r²SCAN, and a calculation can end in one that is up to 0.1 eV per atom above the lowest, with another gap and another ranking of the magnetic orders.", "The ground state's moments on neptunium are the spins alone, without the orbital moments that spin–orbit coupling brings. The real moments on neptunium, and their order, may be quite different, or they may vanish.", "r²SCAN puts the filled 5f levels of neptunium too high and the empty ones too low, so the real gap may be much wider than r²SCAN's.", "With spin–orbit coupling a gap in r²SCAN+rVV10 is usually too narrow, so it needn't be nearer the real one than the gap without.", "r²SCAN+rVV10 can choose the wrong magnetic order, or give one to a crystal that really has none."], "caution": "Some of these results are doubtful; see the notes after them.", "structure": {"cell": {"a": 7.353, "b": 12.687, "c": 7.98, "beta": 108.04}, "sites": [["Rb", "2a", 0, 0, 0], ["Rb", "2d", 0, 0.5, 0.5], ["Rb", "4g", 0, 0.3499, 0], ["Np", "4h", 0, 0.168, 0.5], ["S", "4i", 0.1838, 0, 0.6946], ["S", "8j", 0.2388, 0.1925, 0.2988]], "relaxed_in": "r²SCAN+rVV10", "starting_structure": "a calculated one from the Alexandria database"}, "values": {"refractive_index_at_long_wavelengths": 2.12, "electronic_permittivity": 4.49, "refractive_index_at_589_nm": 2.25, "refractive_index_at_589_nm_by_polarisation": {"perpendicular to the ab plane": 2.11, "along b": 2.28, "along a": 2.36}, "birefringence_at_long_wavelengths": 0.143, "birefringence_at_589_nm": 0.247, "abbe_number": null, "onset_of_direct_absorption_at_1_per_μm_eV": 2.61, "onset_above_band_gap_eV": 0.04, "onset_of_direct_absorption_at_10_per_μm_eV": 2.67, "direct_absorption_at_589_nm_per_μm": 0, "efficiency_of_an_ideal_solar_cell_0.5_μm_thick_by_direct_absorption_percent": 10.3}, "ground_state": {"method": "r²SCAN+rVV10", "program": "dft", "energy_above_hull_meV_per_atom": 0, "magnetic_order": "antiferromagnetic"}, "notes_on_the_results": {"notes": ["Every transition is moved up by 1.35 eV, which makes the least direct gap 2.60 eV, as in HSE06. The band gap in HSE06 is 2.57 eV, and without phonons nothing is absorbed between the two.", "The transition across r²SCAN+rVV10's least direct gap is forbidden or nearly so: its Kane energy 2|p|²/m is under 0.01 eV. The first transition at that point whose mean Kane energy is 1 eV or more lies 3.00 eV higher. But absorption is strong just above that gap, so the transition across the least direct gap doesn't describe the edge.", "Some polarisation reaches 1 per μm at 2.60 eV, and at 2.82 eV all of them do, a spread of 0.23 eV. The first polarisation lies at 7° from a and the last nearly perpendicular to the ab plane, 79° apart.", "Up to 10 eV, the mean ε₂, smoothed by 0.1 eV, has peaks of 1.1 at 3.0 eV, 3.5 at 4.8 eV, 4.5 at 5.7 eV and 4.7 at 6.7 eV.", "The mean index rises by 0.2249 from 656 to 486 nm, for an Abbe number of 5.6, which doesn't count, since the crystal absorbs at or near those wavelengths.", "Sunlight (AM1.5G) offers 5.4 mA/cm² above the band gap of 2.57 eV, of which a film 500 nm thick on a mirror, with no reflection at its front, absorbs 5.0. With only the radiative loss of a perfect absorber with that gap, a film's efficiency would be 10.3%. That is as uncertain as the absorption near the edge.", "The shift exceeds the gap that it corrects, so the strength of the absorption near the edge is uncertain. Where that absorption is strong, the index is uncertain too, even at long wavelengths. In a magnet one shift for all transitions is crude, and those within an ion's own shell, which colour many such crystals, are missing. With Np, spin–orbit coupling could lower the edge by anything from almost nothing to about 1.2 eV, and no value from this spectrum is corrected for that. If p, d or f levels of Np form a band edge, spin–orbit coupling mixes them, which can brighten a weak or forbidden transition, though not one that parity forbids, and can shrink the spread between polarisations. r²SCAN+rVV10 misplaces the f levels of Np, so the transitions from or to them are unreliable."]}, "run_times": {"this_property": ["HSE06 single point with band energies, 2 runs (24 atoms, 12 k-points, bands at 8 k-points, spin-polarised): 9.1 to 15 min each on 32 vCPUs (Intel Xeon).", "PBEsol+U single point, 2 runs (24 atoms, 4 k-points, spin-polarised): 16 to 34 s each on 4 vCPUs (Intel Xeon).", "PBEsol+U search for the lowest filling of the orbitals (24 atoms, 4 k-points, spin-polarised, light settings): 4.2 min on 4 vCPUs (Intel Xeon).", "r²SCAN+rVV10 single point with independent-particle optics, 2 runs (24 atoms, 60 k-points, spin-polarised): 3.0 min (1 k-point for the optics, 86 empty bands) and 48 min (172 empty bands, k·p interpolation between the k-points) on 16 vCPUs (Intel Xeon).", "Together these used 27 vCPU-hours."]}}